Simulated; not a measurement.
{"formula": "Hf2MnFe", "space_group": "Fm-3m", "property": "Bader charges", "method": {"name": "r²SCAN, with Bader's analysis of the density", "program": "our DFT code", "known_error": "In our tests on over 100 crystals, our DFT code's and VASP's mean charges of an element differed by 0.01 e in the median, and by about 0.3 e at most, in perchlorates, where our DFT code's match a calculation with all the electrons."}, "notes": ["A Bader charge is not an oxidation state: in a salt it's usually smaller, and in an alloy it also counts how the atoms share the space.", "Our own script averages the atoms' charges, and gives any maximum of the density on a bond between two like atoms of a non-metal or metalloid to those atoms.", "Electrons between the atoms, as in an electride, count as an atom's unless the density has a maximum there.", "The values leave out spin–orbit coupling.", "The remaining notes are on the crystal's structure and ground state.", "r²SCAN puts the magnetic metals Cr, Fe and Co too low in energy beside many of their compounds, so one that has been made can seem unstable, most of all where that element is among its competing phases.", "r²SCAN can give a metal moments that are too large, or that the real one lacks, and can choose the wrong order."], "values": {"mean_charges_e": {"Hf": 1.07, "Mn": -0.9, "Fe": -1.25}, "mean_basin_volumes_Å3": {"Hf": 15.8, "Mn": 18.2, "Fe": 18.7}}, "structure": {"cell": {"a": 6.494}, "sites": [["Hf", "8c", 0.25, 0.25, 0.25], ["Mn", "4a", 0, 0, 0], ["Fe", "4b", 0.5, 0.5, 0.5]], "relaxed_in": "r²SCAN", "starting_structure": "a calculated one from the Alexandria database"}, "ground_state": {"method": "r²SCAN", "program": "our DFT code", "energy_above_hull_meV_per_atom": 115, "magnetic_order": "ferromagnetic"}, "run_times": {"this_property": ["Our DFT code, r²SCAN single point with Bader charges (4 atoms, 15×15×15 k-mesh, spin-polarised): 48 s on 4 vCPUs (AMD EPYC)."]}}